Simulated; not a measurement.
{"formula": "LaIr5", "space_group": "P6/mmm", "property": "surface energy and work function", "of": {"face": "(1 0 -1 0)", "terminations": ["Ir, with 2 Ir at 0.77 Å beneath it as cut", "LaIr, with Ir at 1.55 Å beneath it as cut"]}, "method": {"name": "r²SCAN on a slab", "program": "dft", "known_error": "In our r²SCAN tests, work functions were 0.2 eV too low on average and up to 0.7 (37 faces of 16 crystals), and five elements' mean surface energies within 21% of measurement; compounds' are untested."}, "notes": ["The surface stress is rough: in our test on one face of a metal, it went from 0.8 to 1.9 N/m with the mesh and the thickness.", "The cut breaks 30.4 La–Ir (3.09 to 3.43 Å) and 21.7 Ir–Ir (2.65 to 3.09 Å) bonds per nm², for the two new faces together.", "The slab's two sides differ, so its energy and stress are their means, and any pair of numbers is in the order of the terminations.", "The slab is bare and stoichiometric. A learned potential (PET-OMat) chose its cut and starting positions, from which r²SCAN relaxed it, with its middle held. A reconstruction may have been missed, and no other thickness was tried.", "The values leave out spin–orbit coupling.", "The remaining notes are on the crystal's structure and ground state.", "A real form can lie above another if it is made at high pressure or temperature. DFT can also misrank two forms, as r²SCAN puts rutile above anatase, and hcp Co above bcc."], "caution": "Some of these results are doubtful; see the notes after them.", "structure": {"cell": {"a": 5.353, "c": 4.303}, "sites": [["La", "1a", 0, 0, 0], ["Ir", "2c", "1/3", "2/3", 0], ["Ir", "3g", 0.5, 0, 0.5]], "relaxed_in": "r²SCAN", "starting_structure": "a measured one from the Crystallography Open Database", "slab": {"atoms": 18, "thickness_A": 13.9, "surface_cell": {"a": 4.3, "b": 5.35, "gamma": 90.0}}}, "values": {"mean_surface_energy_J_per_m2": 1.73, "work_function_eV": [5.71, 3.2], "mean_tensile_surface_stress_averaged_over_directions_N_per_m": 3.2, "outer_atoms_move_out_from_slab_middle_A": [{"Ir": -0.28}, {"La": -0.21, "Ir": -0.05}]}, "ground_state": {"method": "r²SCAN", "program": "dft", "energy_above_hull_meV_per_atom": 81, "magnetic_order": "none"}, "notes_on_the_results": {"notes": ["Relaxing moves Ir atoms by up to 1.1 Å, so the values are of a face that has rearranged, and may no longer end as it was cut.", "The remaining notes are on the crystal's structure and ground state.", "Another structure of this formula, one built by analogy with a form of LaCo₅, in space group Imma, lies 79 meV per atom below the crystal."]}, "run_times": {"this_property": ["The learned potential PET-OMat, first guess at the structure, which DFT may not use (6 atoms): 7 s on 4 vCPUs (AMD EPYC).", "The learned potential PET-OMat, screening and relaxations of candidate slabs, 3 runs (at most 112 atoms): from 60 s (1 face) to 5.5 min (12 faces) on 16 vCPUs, summing to 7.8 min.", "r²SCAN relaxation in a fixed cell, 5 runs (cell with vacuum): from 20 s (24 atoms, 49 k-points, 4 steps) to 2.1 min (48 atoms, 28 k-points, 7 steps) on 16 vCPUs (AMD EPYC), summing to 5.7 min.", "r²SCAN single point, 7 runs: from 18 s (12 atoms, 1,056 k-points) to 2.0 min (48 atoms, 66 k-points, cell with vacuum) on 16 vCPUs (AMD EPYC), summing to 6.0 min.", "r²SCAN single point, 3 runs (6 atoms): from 14 s (1,936 k-points) to 54 s (2,002 k-points) on 4 vCPUs (AMD EPYC), summing to 1.8 min.", "Together these used 5.3 vCPU-hours.", "These runs were for 5 cuts of its faces together."]}}